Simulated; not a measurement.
{"formula": "ScMgAu2Zn2", "space_group": "P-3m1", "property": "surface energy and work function", "of": {"face": "(1 0 -1 1)", "termination": "half a plane of Sc, with Zn at 0.23 Å beneath it as cut"}, "method": {"name": "r²SCAN on a slab", "program": "dft", "known_error": "In our r²SCAN tests, work functions were 0.2 eV too low on average and up to 0.7 (37 faces of 16 crystals), and five elements' mean surface energies within 21% of measurement; compounds' are untested."}, "notes": ["The surface stress is rough: in our test on one face of a metal, it went from 0.8 to 1.9 N/m with the mesh and the thickness.", "The cut leaves half of one plane on each side, and a face that ends in a whole plane can have very different values.", "The cut breaks 12.4 Au–Zn (2.56 to 3.00 Å), 12.4 Mg–Zn (2.95 Å), 9.3 Sc–Au (2.99 Å), 9.3 Sc–Zn (3.03 Å), 6.2 Mg–Au (2.99 Å) and 3.1 Sc–Mg (3.08 Å) bonds per nm², for the two new faces together.", "The slab is bare and stoichiometric. A learned potential (PET-OMat) chose its cut and starting positions, from which r²SCAN relaxed it, with its middle held. A reconstruction may have been missed, and no other thickness was tried.", "The values leave out spin–orbit coupling."], "values": {"surface_energy_J_per_m2": 1.27, "work_function_eV": 3.65, "tensile_surface_stress_averaged_over_directions_N_per_m": 0.9, "outer_atoms_move_out_from_slab_middle_A": {"Sc": -0.44}}, "structure": {"cell": {"a": 4.439, "c": 6.154}, "sites": [["Sc", "1a", 0, 0, 0], ["Mg", "1b", 0, 0, 0.5], ["Au", "2d", "1/3", "2/3", 0.2509], ["Zn", "2d", "1/3", "2/3", 0.7387]], "relaxed_in": "r²SCAN", "starting_structure": "a calculated one from the Alexandria database", "slab": {"atoms": 60, "thickness_A": 16.3, "surface_cell": {"a": 4.44, "b": 14.51, "gamma": 90.0}}}, "ground_state": {"method": "r²SCAN", "program": "dft", "energy_above_hull_meV_per_atom": 5, "magnetic_order": "none"}, "notes_on_the_results": {"notes": ["Another cut of this face gives 1.29 J/m², as the mean of its two sides."]}, "run_times": {"this_property": ["The learned potential PET-OMat, first guess at the structure, which DFT may not use (6 atoms): 9 s on 4 vCPUs (AMD EPYC).", "The learned potential PET-OMat, screening and relaxations of candidate slabs, 3 runs (at most 112 atoms): from 50 s (1 face) to 4.3 min (13 faces) on 16 vCPUs, summing to 5.9 min.", "r²SCAN relaxation in a fixed cell, 7 runs (cell with vacuum): from 20 s (18 atoms, 81 k-points, 4 steps) to 99 s (60 atoms, 27 k-points, 5 steps) on 16 vCPUs (AMD EPYC), summing to 7.0 min.", "r²SCAN single point, 10 runs: from 15 s (18 atoms, 169 k-points, cell with vacuum) to 90 s (60 atoms, 52 k-points, cell with vacuum) on 16 vCPUs (AMD EPYC), summing to 8.2 min.", "r²SCAN single point, 3 runs (6 atoms): from 32 s (1,859 k-points) to 2.2 min (2,080 k-points) on 4 vCPUs (Intel Xeon), summing to 4.9 min.", "Together these used 6.0 vCPU-hours.", "These runs were for 7 cuts of its faces together."]}}